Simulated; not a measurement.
{"formula": "RuSe2", "space_group": "C2/m", "property": "refractive index and optical absorption", "method": {"name": "r²SCAN+rVV10 by independent particles, moved to HSE06's gap, without excitons, local fields, phonons or spin–orbit coupling", "program": "dft", "known_error": "In our tests on 54 crystals with direct gaps over 1.2 eV, it missed the refractive index measured below the gap by 3% on average, while Abbe numbers were about a quarter too high, and absorption near the edge was often only half the measured."}, "notes": ["Local fields would lower the index and the absorption most for light polarised perpendicular to its layers. In our tests on four layered semiconductors, that index less the one within the layers was 0.2 to 0.6 too high, so a large birefringence may be half the real one, and a small one many times too small or of the wrong sign.", "The onsets share the error of HSE06's gap. In our tests on 13 compounds of Ru, Rh or Os without moments, to which it gave under 2.3 eV, HSE06's gap was always wider than the measured one, by 0.35 eV on average.", "Coordinates of k are in the reciprocal axes of the conventional cell."], "caution": "The crystal's structure or ground state is in some doubt; see the notes after the results.", "structure": {"cell": {"a": 12.323, "b": 3.567, "c": 5.738, "beta": 101.46}, "sites": [["Ru", "4i", 0.2487, 0, 0.3018], ["Se", "4i", 0.147, 0, 0.8657], ["Se", "4i", 0.3864, 0, 0.6536]], "relaxed_in": "r²SCAN+rVV10", "starting_structure": "a calculated one from the Alexandria database"}, "values": {"refractive_index_at_long_wavelengths": 4.07, "electronic_permittivity": 16.6, "refractive_index_at_589_nm": 4.07, "refractive_index_at_589_nm_by_polarisation": {"at 5° from a": 3.18, "nearly perpendicular to the ab plane": 4.48, "along b": 4.45}, "birefringence_at_long_wavelengths": 0.766, "birefringence_at_589_nm": 1.299, "abbe_number": null, "onset_of_direct_absorption_at_1_per_μm_eV": 1.01, "onset_above_band_gap_eV": 0.35, "onset_of_direct_absorption_at_10_per_μm_eV": 1.44, "direct_absorption_at_589_nm_per_μm": 40, "efficiency_of_an_ideal_solar_cell_0.5_μm_thick_by_direct_absorption_percent": 16.8}, "ground_state": {"method": "r²SCAN+rVV10", "program": "dft", "energy_above_hull_meV_per_atom": 139, "magnetic_order": "none"}, "notes_on_the_results": {"notes": ["Every transition is moved up by 0.36 eV, which makes the least direct gap 0.98 eV, as in HSE06. The band gap in HSE06 is 0.66 eV, and without phonons nothing is absorbed between the two.", "The transition across r²SCAN+rVV10's least direct gap, at a point near k = (0.29, 0, −0.21), is weak: its Kane energy 2|p|²/m is 0.39 eV, as a mean over polarisations. The first transition at that point whose mean Kane energy is 1 eV or more lies 1.26 eV higher.", "Some polarisation reaches 1 per μm at 0.98 eV, and at 1.19 eV all of them do, a spread of 0.21 eV. The first polarisation lies at 35° from a and the last along b, 90° apart.", "Up to 8 eV, the mean ε₂, smoothed by 0.1 eV, has peaks of 16 at 2.0 eV and 17 at 3.9 eV.", "Light of 589 nm lies above the direct gap, so the index there is the real part of a complex one, which we haven't tested and which can change fast with the wavelength. The mean index doesn't rise from 656 nm to 486, where it is 4.49 and 3.70, so it has no Abbe number.", "Sunlight (AM1.5G) offers 61.1 mA/cm² above the band gap of 0.66 eV, of which a film 500 nm thick on a mirror, with no reflection at its front, absorbs 47.7 by direct transitions. With only the radiative loss of a perfect absorber with that gap, a film's efficiency would be 16.8%.", "The remaining notes are on the crystal's structure and ground state.", "The crystal lies 139 meV per atom above another structure of this formula, a measured one (COD 9014395) in space group Pa-3.", "In r²SCAN+rVV10, a gap as narrow as this crystal's is often half the real one, or less."]}, "run_times": {"this_property": ["HSE06 single point with band energies (6 atoms, 128 k-points, bands at 9 k-points): 22 s on 16 vCPUs (AMD EPYC).", "HSE06 single point (6 atoms, 128 k-points): 12 s on 16 vCPUs (AMD EPYC).", "r²SCAN+rVV10 single point with independent-particle optics (6 atoms, 240 k-points, 120-point k-mesh for the optics, 83 bands, k·p interpolation between the k-points): 56 s on 4 vCPUs (AMD EPYC).", "r²SCAN+rVV10 single point with independent-particle optics (6 atoms, 240 k-points, 1 k-point for the optics, 20 empty bands): 22 s on 4 vCPUs (Intel Xeon).", "Together these used 14 vCPU-minutes."]}}